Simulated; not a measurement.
{"formula": "C30H18O6", "space_group": "P-1", "property": "effective masses", "method": {"name": "r²SCAN+rVV10 without spin–orbit coupling or phonons, as the bare bands' conductivity masses, averaged over each edge's carriers at 300 K", "program": "The DFT code and BoltzTraP2 26.3.1", "known_error": "We have no test on crystals of molecules or on bands as narrow as its electrons', whose masses depend strongly on the functional, and whose real carriers often hop as small polarons."}, "notes": ["A carrier's mass is the harmonic mean over directions.", "The distance to the next band is the least at one k-point, among the states within 0.1 eV of the edge.", "Coordinates of k are in the reciprocal axes of the conventional cell.", "The remaining notes are on the crystal's structure and ground state.", "In a crystal of molecules, the gap in r²SCAN+rVV10 was typically 35 to 45% narrower than by G₀W₀ in our tests."], "structure": {"cell": {"a": 5.646, "b": 9.454, "c": 10.994, "alpha": 107.21, "beta": 99.81, "gamma": 105.31}, "sites": [["C", "2i", 0.0328, 0.3681, 0.4124], ["C", "2i", 0.0647, 0.9839, 0.8533], ["C", "2i", 0.0664, 0.2307, 0.3236], ["C", "2i", 0.1037, 0.5465, 0.638], ["C", "2i", 0.1363, 0.4159, 0.5496], ["C", "2i", 0.1516, 0.6583, 0.9824], ["C", "2i", 0.1794, 0.178, 0.6129], ["C", "2i", 0.1873, 0.0443, 0.1975], ["C", "2i", 0.1942, 0.5858, 0.7803], ["C", "2i", 0.2652, 0.3196, 0.5992], ["C", "2i", 0.2719, 0.1823, 0.3128], ["C", "2i", 0.3916, 0.6516, 0.9938], ["C", "2i", 0.3992, 0.1381, 0.6526], ["C", "2i", 0.3964, 0.7413, 0.3384], ["C", "2i", 0.4192, 0.604, 0.8628], ["H", "2i", -0.017, 0.1076, 0.5932], ["H", "2i", 0.0418, 0.6836, 0.0522], ["H", "2i", 0.2094, 0.0733, 0.938], ["H", "2i", 0.1932, 0.7156, 0.3095], ["H", "2i", 0.3, 0.9767, 0.156], ["H", "2i", 0.4029, 0.0332, 0.6718], ["H", "2i", 0.4625, 0.2413, 0.3776], ["H", "2i", 0.4136, 0.4105, 0.1666], ["H", "2i", 0.4703, 0.3241, 0.9154], ["O", "2i", 0.0281, 0.6181, 0.8536], ["O", "2i", 0.142, 0.8721, 0.7778], ["O", "2i", 0.4744, 0.6293, 0.3707]], "relaxed_in": "r²SCAN+rVV10", "starting_structure": "a measured one from the Crystallography Open Database"}, "values": {"electron_mass_mₑ": 5.1, "electron_masses_by_direction_mₑ": {"at 2° from c": 2.2, "at 13° from a": 9.2, "at 7° from the normal to the ac plane": 37}, "electron_density_of_states_mass_mₑ": 4.8, "effective_density_of_conduction_states_at_300_K_per_cm3": 2.6e+20, "conduction_bottom_at": "zone-boundary point k = (0.5, 0, −0.5)", "distance_to_the_next_conduction_band_eV": 0.22, "hole_mass_mₑ": 1.5, "hole_masses_by_direction_mₑ": {"at 11° from [011]": 0.64, "at 19° from b": 2.5, "at 4° from the normal to the bc plane": 19}, "hole_density_of_states_mass_mₑ": 3.8, "effective_density_of_valence_states_at_300_K_per_cm3": 1.9e+20, "valence_top_at": "near k = (−0.16, 0.14, 0.38)", "distance_to_the_next_valence_band_eV": 0.61}, "ground_state": {"method": "r²SCAN+rVV10", "program": "dft", "energy_above_hull_meV_per_atom": 328, "magnetic_order": "none"}, "notes_on_the_results": {"notes": ["The remaining notes are on the crystal's structure and ground state.", "Its volume ends 6% smaller than in the measured structure from which it began. The calculation leaves out thermal and zero-point expansion."]}, "run_times": {"this_property": ["r²SCAN+rVV10 single point with band energies, 6 runs (54 atoms, 24 k-points): from 7 s (bands at 1 k-point) to 52 s (bands at 265 k-points) on 16 vCPUs (AMD EPYC), summing to 3.3 min.", "BoltzTraP2, band interpolation and Boltzmann transport (54 atoms, 3 bands, 582 irreducible k-points): 7 s on 4 vCPUs (AMD EPYC).", "Together these used 54 vCPU-minutes."]}}